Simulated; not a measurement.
{"material": "amorphous Al₀.₅B₀.₅O₀.₃₃N₀.₇₈ on GaN", "family": "amorphous insulators on GaN and silicon carbide", "design": {"channel": "GaN", "host": "Al", "guest": "B", "share": 0.5, "nitrogen": 0.7}, "what": "one periodic stack of amorphous Al₀.₅B₀.₅O₀.₃₃N₀.₇₈ and GaN(0001), with two interfaces", "formula": "Al37Ga120B37H18N182O27", "method": "Quenched from the melt with the learned potential PET-MAD, and partly relaxed in r²SCAN with the channel's inner planes held. The barriers use this stack's line-up, HSE06 edges for the channel, and dielectric-dependent PBE0 edges for the vibrating glass. The channel is two mirrored halves, whose backs are capped with hydrogen and face each other across a gap.", "check_against_measurements": {"summary": "Barriers for holes were compared with 18 photoemission values from three groups, mostly of simple oxides on GaN. A change of insulator within one group's values was 0.63 eV off, against 1.03 eV for predicting no change, but among the metal oxides alone it was hardly better than predicting no change. Barriers for electrons failed the same check (1.6 eV off, no better than no change), and oxynitrides, the interface's own dipole and the other properties are unchecked.", "properties": {"barrier for holes": {"bar": "missed, with an error in a change of 0.63 eV, where 0.5 was allowed and predicting no change gives 1.03", "least_change_taken_as_resolved": "0.65 eV"}}, "failed": {"barrier for electrons": "an error in a change of 1.63 eV, against a bar of 0.50 and 1.60 for predicting no change"}}, "known_limit": "Against 12 measured cases on GaN and SiC, ten of this method's conduction edges were within about 0.8 eV, as often high as low. MgO's was about 3 eV too low, and that of an oxide of Al and Ti 1.5 eV too high. So a change in the barrier for electrons between insulators was no better than predicting none.", "caveats": ["By our own rule, a cell is partly crystallised if its cations' strongest Bragg peak is over half a perfect crystal's. Glassy ones have 0.15 to 0.4 of it, and some lie between.", "The hybrid's gaps of these glasses can miss those of real films by about 2 eV either way. Silica's is 9.9 eV against a measured 8.9 (Afanas'ev and Stesmans, 2000), and MgO's barriers on GaN are 2.3 eV for holes and 0.1 for electrons, against a measured 1.2 and 2.8 (Supardan and colleagues, 2019)."], "quench_ps": 13.8, "partly_crystallised": false, "strongest_bragg_peak_of_the_cations": 0.143, "barriers_ev": {"electrons": 2.236, "holes": -0.117}, "r2scan_gap_at_one_k_point_ev": 0.695, "largest_force_left_ev_angstrom": 0.095, "structure_from_learned_potential": {"lattice_angstrom": [[9.567, 5.524, 0.0], [-9.567, 5.524, 0.0], [0.0, 0.0, 48.363]], "sites_fractional": [["Ga", 0.0025, 0.494, 0.5778], ["Ga", 0.1605, 0.8225, 0.5783], ["Ga", 0.0044, 0.9959, 0.582], ["Ga", 0.1748, 0.3375, 0.5801], ["Ga", 0.3323, 0.6589, 0.5814], ["Ga", 0.347, 0.1668, 0.5829], ["Ga", 0.4989, 0.494, 0.5793], ["Ga", 0.6672, 0.834, 0.58], ["Ga", 0.4887, 0.9877, 0.5812], ["Ga", 0.6646, 0.3253, 0.574], ["Ga", 0.8297, 0.6588, 0.5821], ["Ga", 0.8409, 0.1605, 0.578], ["N", 0.1681, 0.6599, 0.5652], ["N", 0.3282, 0.9951, 0.5672], ["N", 0.1756, 0.1671, 0.5695], ["N", 0.338, 0.4993, 0.566], ["N", 0.4959, 0.8278, 0.5668], ["N", 0.5019, 0.3305, 0.5649], ["N", 0.6672, 0.6638, 0.5685], ["N", 0.839, 0.9955, 0.5662], ["N", 0.6658, 0.1563, 0.569], ["N", 0.8311, 0.4942, 0.5665], ["N", 0.9939, 0.8247, 0.5667], ["N", 0.002, 0.3291, 0.5656], ["Ga", 0.168, 0.6664, 0.5258], ["Ga", 0.3324, 0.9999, 0.5267], ["Ga", 0.168, 0.1664, 0.5278], ["Ga", 0.3337, 0.5006, 0.5262], ["Ga", 0.4987, 0.8319, 0.5267], ["Ga", 0.4983, 0.3329, 0.5252], ["Ga", 0.6673, 0.6666, 0.5271], ["Ga", 0.8345, 0.9985, 0.5262], ["Ga", 0.6663, 0.1635, 0.5261], ["Ga", 0.8343, 0.5015, 0.5257], ["Ga", 0.9988, 0.8325, 0.5266], ["Ga", 0.001, 0.3333, 0.5257], ["N", 0.0, 0.5, 0.5132], ["N", 0.1667, 0.8333, 0.5132], ["N", 0.0, 0.0, 0.5132], ["N", 0.1667, 0.3333, 0.5132], ["N", 0.3333, 0.6667, 0.5132], ["N", 0.3333, 0.1667, 0.5132], ["N", 0.5, 0.5, 0.5132], ["N", 0.6667, 0.8333, 0.5132], ["N", 0.5, 0.0, 0.5132], ["N", 0.6667, 0.3333, 0.5132], ["N", 0.8333, 0.6667, 0.5132], ["N", 0.8333, 0.1667, 0.5132], ["Ga", 0.0, 0.5, 0.4727], ["Ga", 0.1667, 0.8333, 0.4727], ["Ga", 0.0, 0.0, 0.4727], ["Ga", 0.1667, 0.3333, 0.4727], ["Ga", 0.3333, 0.6667, 0.4727], ["Ga", 0.3333, 0.1667, 0.4727], ["Ga", 0.5, 0.5, 0.4727], ["Ga", 0.6667, 0.8333, 0.4727], ["Ga", 0.5, 0.0, 0.4727], ["Ga", 0.6667, 0.3333, 0.4727], ["Ga", 0.8333, 0.6667, 0.4727], ["Ga", 0.8333, 0.1667, 0.4727], ["N", 0.1667, 0.6667, 0.4595], ["N", 0.3333, 1.0, 0.4595], ["N", 0.1667, 0.1667, 0.4595], ["N", 0.3333, 0.5, 0.4595], ["N", 0.5, 0.8333, 0.4595], ["N", 0.5, 0.3333, 0.4595], ["N", 0.6667, 0.6667, 0.4595], ["N", 0.8333, 1.0, 0.4595], ["N", 0.6667, 0.1667, 0.4595], ["N", 0.8333, 0.5, 0.4595], ["N", 0.0, 0.8333, 0.4595], ["N", 1.0, 0.3333, 0.4595], ["Ga", 0.1667, 0.6667, 0.419], ["Ga", 0.3333, 1.0, 0.419], ["Ga", 0.1667, 0.1667, 0.419], ["Ga", 0.3333, 0.5, 0.419], ["Ga", 0.5, 0.8333, 0.419], ["Ga", 0.5, 0.3333, 0.419], ["Ga", 0.6667, 0.6667, 0.419], ["Ga", 0.8333, 1.0, 0.419], ["Ga", 0.6667, 0.1667, 0.419], ["Ga", 0.8333, 0.5, 0.419], ["Ga", 0.0, 0.8333, 0.419], ["Ga", 1.0, 0.3333, 0.419], ["N", 0.0, 0.5, 0.4058], ["N", 0.1667, 0.8333, 0.4058], ["N", 0.0, 0.0, 0.4058], ["N", 0.1667, 0.3333, 0.4058], ["N", 0.3333, 0.6667, 0.4058], ["N", 0.3333, 0.1667, 0.4058], ["N", 0.5, 0.5, 0.4058], ["N", 0.6667, 0.8333, 0.4058], ["N", 0.5, 0.0, 0.4058], ["N", 0.6667, 0.3333, 0.4058], ["N", 0.8333, 0.6667, 0.4058], ["N", 0.8333, 0.1667, 0.4058], ["Ga", 0.0, 0.5, 0.3653], ["Ga", 0.1667, 0.8333, 0.3653], ["Ga", 0.0, 0.0, 0.3653], ["Ga", 0.1667, 0.3333, 0.3653], ["Ga", 0.3333, 0.6667, 0.3653], ["Ga", 0.3333, 0.1667, 0.3653], ["Ga", 0.5, 0.5, 0.3653], ["Ga", 0.6667, 0.8333, 0.3653], ["Ga", 0.5, 0.0, 0.3653], ["Ga", 0.6667, 0.3333, 0.3653], ["Ga", 0.8333, 0.6667, 0.3653], ["Ga", 0.8333, 0.1667, 0.3653], ["N", 0.1667, 0.6667, 0.3521], ["N", 0.3333, 1.0, 0.3521], ["N", 0.1667, 0.1667, 0.3521], ["N", 0.3333, 0.5, 0.3521], ["N", 0.5, 0.8333, 0.3521], ["N", 0.5, 0.3333, 0.3521], ["N", 0.6667, 0.6667, 0.3521], ["N", 0.8333, 1.0, 0.3521], ["N", 0.6667, 0.1667, 0.3521], ["N", 0.8333, 0.5, 0.3521], ["N", 0.0, 0.8333, 0.3521], ["N", 1.0, 0.3333, 0.3521], ["H", 0.3333, 1.0, 0.331], ["H", 0.1667, 0.1667, 0.331], ["H", 0.3333, 0.5, 0.331], ["H", 0.5, 0.8333, 0.331], ["H", 0.6667, 0.6667, 0.331], ["H", 0.6667, 0.1667, 0.331], ["H", 0.8333, 0.5, 0.331], ["H", 0.0, 0.8333, 0.331], ["H", 1.0, 0.3333, 0.331], ["Ga", 0.9993, 0.4979, 0.0032], ["Ga", 0.1672, 0.8299, 0.002], ["Ga", 0.9969, 0.9956, 0.0013], ["Ga", 0.1637, 0.324, 0.9987], ["Ga", 0.3367, 0.664, 0.9996], ["Ga", 0.3355, 0.161, 0.0016], ["Ga", 0.5099, 0.4992, 0.9972], ["Ga", 0.6694, 0.8318, 0.9983], ["Ga", 0.5047, 0.0025, 0.0035], ["Ga", 0.6675, 0.3307, 0.9994], ["Ga", 0.8384, 0.6653, 0.0028], ["Ga", 0.8243, 0.1613, 0.0004], ["N", 0.17, 0.6643, 0.0142], ["N", 0.3319, 0.9946, 0.0149], ["N", 0.1672, 0.1633, 0.0131], ["N", 0.3355, 0.4927, 0.0106], ["N", 0.5027, 0.8287, 0.0126], ["N", 0.5, 0.3299, 0.0128], ["N", 0.6701, 0.6685, 0.0135], ["N", 0.8305, 0.9981, 0.0135], ["N", 0.6693, 0.1706, 0.0157], ["N", 0.8351, 0.4982, 0.0154], ["N", 0.0034, 0.8333, 0.0145], ["N", 1.0, 0.3277, 0.0123], ["Ga", 0.1676, 0.6668, 0.0543], ["Ga", 0.333, 0.9995, 0.0547], ["Ga", 0.1668, 0.1665, 0.0538], ["Ga", 0.3342, 0.4985, 0.0526], ["Ga", 0.5009, 0.8321, 0.0535], ["Ga", 0.5008, 0.3336, 0.0533], ["Ga", 0.6666, 0.6673, 0.0536], ["Ga", 0.8321, 0.9993, 0.0537], ["Ga", 0.6677, 0.1684, 0.0548], ["Ga", 0.833, 0.4994, 0.0548], ["Ga", 0.0004, 0.8334, 0.0545], ["Ga", 1.0, 0.3318, 0.0536], ["N", 0.0, 0.5, 0.0669], ["N", 0.1667, 0.8333, 0.0669], ["N", 0.0, 0.0, 0.0669], ["N", 0.1667, 0.3333, 0.0669], ["N", 0.3333, 0.6667, 0.0669], ["N", 0.3333, 0.1667, 0.0669], ["N", 0.5, 0.5, 0.0669], ["N", 0.6667, 0.8333, 0.0669], ["N", 0.5, 0.0, 0.0669], ["N", 0.6667, 0.3333, 0.0669], ["N", 0.8333, 0.6667, 0.0669], ["N", 0.8333, 0.1667, 0.0669], ["Ga", 0.0, 0.5, 0.1074], ["Ga", 0.1667, 0.8333, 0.1074], ["Ga", 0.0, 0.0, 0.1074], ["Ga", 0.1667, 0.3333, 0.1074], ["Ga", 0.3333, 0.6667, 0.1074], ["Ga", 0.3333, 0.1667, 0.1074], ["Ga", 0.5, 0.5, 0.1074], ["Ga", 0.6667, 0.8333, 0.1074], ["Ga", 0.5, 0.0, 0.1074], ["Ga", 0.6667, 0.3333, 0.1074], ["Ga", 0.8333, 0.6667, 0.1074], ["Ga", 0.8333, 0.1667, 0.1074], ["N", 0.1667, 0.6667, 0.1206], ["N", 0.3333, 1.0, 0.1206], ["N", 0.1667, 0.1667, 0.1206], ["N", 0.3333, 0.5, 0.1206], ["N", 0.5, 0.8333, 0.1206], ["N", 0.5, 0.3333, 0.1206], ["N", 0.6667, 0.6667, 0.1206], ["N", 0.8333, 1.0, 0.1206], ["N", 0.6667, 0.1667, 0.1206], ["N", 0.8333, 0.5, 0.1206], ["N", 0.0, 0.8333, 0.1206], ["N", 1.0, 0.3333, 0.1206], ["Ga", 0.1667, 0.6667, 0.1611], ["Ga", 0.3333, 1.0, 0.1611], ["Ga", 0.1667, 0.1667, 0.1611], ["Ga", 0.3333, 0.5, 0.1611], ["Ga", 0.5, 0.8333, 0.1611], ["Ga", 0.5, 0.3333, 0.1611], ["Ga", 0.6667, 0.6667, 0.1611], ["Ga", 0.8333, 1.0, 0.1611], ["Ga", 0.6667, 0.1667, 0.1611], ["Ga", 0.8333, 0.5, 0.1611], ["Ga", 0.0, 0.8333, 0.1611], ["Ga", 1.0, 0.3333, 0.1611], ["N", 0.0, 0.5, 0.1743], ["N", 0.1667, 0.8333, 0.1743], ["N", 0.0, 0.0, 0.1743], ["N", 0.1667, 0.3333, 0.1743], ["N", 0.3333, 0.6667, 0.1743], ["N", 0.3333, 0.1667, 0.1743], ["N", 0.5, 0.5, 0.1743], ["N", 0.6667, 0.8333, 0.1743], ["N", 0.5, 0.0, 0.1743], ["N", 0.6667, 0.3333, 0.1743], ["N", 0.8333, 0.6667, 0.1743], ["N", 0.8333, 0.1667, 0.1743], ["Ga", 0.0, 0.5, 0.2148], ["Ga", 0.1667, 0.8333, 0.2148], ["Ga", 0.0, 0.0, 0.2148], ["Ga", 0.1667, 0.3333, 0.2148], ["Ga", 0.3333, 0.6667, 0.2148], ["Ga", 0.3333, 0.1667, 0.2148], ["Ga", 0.5, 0.5, 0.2148], ["Ga", 0.6667, 0.8333, 0.2148], ["Ga", 0.5, 0.0, 0.2148], ["Ga", 0.6667, 0.3333, 0.2148], ["Ga", 0.8333, 0.6667, 0.2148], ["Ga", 0.8333, 0.1667, 0.2148], ["N", 0.1667, 0.6667, 0.228], ["N", 0.3333, 1.0, 0.228], ["N", 0.1667, 0.1667, 0.228], ["N", 0.3333, 0.5, 0.228], ["N", 0.5, 0.8333, 0.228], ["N", 0.5, 0.3333, 0.228], ["N", 0.6667, 0.6667, 0.228], ["N", 0.8333, 1.0, 0.228], ["N", 0.6667, 0.1667, 0.228], ["N", 0.8333, 0.5, 0.228], ["N", 0.0, 0.8333, 0.228], ["N", 1.0, 0.3333, 0.228], ["H", 0.3333, 1.0, 0.2491], ["H", 0.1667, 0.1667, 0.2491], ["H", 0.3333, 0.5, 0.2491], ["H", 0.5, 0.8333, 0.2491], ["H", 0.6667, 0.6667, 0.2491], ["H", 0.6667, 0.1667, 0.2491], ["H", 0.8333, 0.5, 0.2491], ["H", 0.0, 0.8333, 0.2491], ["H", 1.0, 0.3333, 0.2491], ["Al", 0.8407, 0.3414, 0.9492], ["Al", 0.2387, 0.9949, 0.8906], ["B", 0.2712, 0.5748, 0.6826], ["B", 0.8586, 0.2335, 0.7013], ["Al", 0.3469, 0.6304, 0.9232], ["N", 0.1766, 0.4989, 0.6629], ["N", 0.5564, 0.2742, 0.8761], ["N", 0.1852, 0.552, 0.8191], ["N", 0.296, 0.635, 0.9606], ["Al", 0.0376, 0.7537, 0.8499], ["N", 0.0352, 0.014, 0.7015], ["O", 0.1506, 0.0594, 0.9128], ["N", 0.8212, 0.5761, 0.6744], ["B", 0.9967, 0.634, 0.6192], ["Al", 0.5288, 0.5447, 0.9289], ["N", 0.3476, 0.0481, 0.8558], ["N", 0.0971, 0.839, 0.7536], ["N", 0.5254, 0.0203, 0.8737], ["Al", 0.5924, 0.9107, 0.8501], ["Al", 0.9494, 0.0975, 0.7466], ["N", 0.4499, 0.2074, 0.7089], ["O", 0.774, 0.8533, 0.6731], ["Al", 0.9005, 0.1579, 0.8428], ["O", 0.6528, 0.5831, 0.7261], ["O", 0.8634, 0.3281, 0.914], ["Al", 0.5916, 0.9402, 0.6355], ["O", 0.7318, 0.0403, 0.8339], ["B", 0.0405, 0.3872, 0.6742], ["N", 0.9776, 0.2789, 0.8118], ["Al", 0.4822, 0.8295, 0.7017], ["N", 0.9375, 0.3114, 0.8648], ["B", 0.4935, 0.9991, 0.905], ["Al", 0.0144, 0.6727, 0.9467], ["O", 0.6508, 0.9099, 0.7156], ["B", 0.7672, 0.5445, 0.8349], ["N", 0.9838, 0.6361, 0.9097], ["O", 0.2895, 0.8264, 0.6687], ["O", 0.6679, 0.8702, 0.616], ["B", 0.4428, 0.6103, 0.7754], ["N", 0.3003, 0.5618, 0.7669], ["Al", 0.9912, 0.877, 0.7299], ["B", 0.0619, 0.7233, 0.7364], ["B", 0.2226, 0.5103, 0.6322], ["Al", 0.2639, 0.7433, 0.8133], ["B", 0.4279, 0.2274, 0.7343], ["N", 0.6693, 0.7855, 0.8576], ["B", 0.5272, 0.5494, 0.637], ["N", 0.9727, 0.3797, 0.6999], ["Al", 0.9199, 0.1087, 0.9446], ["O", 0.9123, 0.171, 0.6155], ["N", 0.8345, 0.6708, 0.8538], ["B", 0.1585, 0.5646, 0.9586], ["N", 0.3403, 0.8749, 0.7856], ["B", 0.0897, 0.2396, 0.8179], ["B", 0.4701, 0.0977, 0.634], ["Al", 0.8468, 0.2261, 0.7834], ["N", 0.5729, 0.6368, 0.6567], ["B", 0.3804, 0.8777, 0.7595], ["O", 0.858, 0.7904, 0.9126], ["Al", 0.3407, 0.9785, 0.9506], ["N", 0.8505, 0.6584, 0.9622], ["B", 0.8501, 0.1787, 0.6414], ["Al", 0.5293, 0.6289, 0.8781], ["B", 0.2054, 0.8823, 0.6727], ["O", 0.1162, 0.1704, 0.7585], ["O", 0.6666, 0.4097, 0.6394], ["N", 0.0178, 0.5065, 0.9612], ["Al", 0.1863, 0.9015, 0.7862], ["O", 0.7007, 0.8423, 0.9581], ["N", 0.337, 0.4502, 0.9253], ["B", 0.491, 0.1372, 0.8676], ["O", 0.2128, 0.0596, 0.8016], ["N", 0.6572, 0.5403, 0.7755], ["O", 0.1688, 0.8249, 0.9617], ["O", 0.9861, 0.3618, 0.7617], ["B", 0.4149, 0.1299, 0.6847], ["Al", 0.2675, 0.6387, 0.8648], ["N", 0.1245, 0.7728, 0.6169], ["B", 0.1464, 0.0316, 0.689], ["B", 0.6513, 0.1557, 0.6692], ["N", 0.565, 0.6974, 0.758], ["N", 0.3865, 0.8205, 0.8442], ["Al", 0.2878, 0.6531, 0.7375], ["N", 0.8673, 0.6474, 0.6238], ["Al", 0.2604, 0.2165, 0.7796], ["N", 0.5094, 0.028, 0.9662], ["N", 0.1234, 0.2612, 0.9549], ["N", 0.2635, 0.0307, 0.6791], ["N", 0.1659, 0.3757, 0.6181], ["N", 0.9573, 0.6978, 0.7148], ["B", 0.2289, 0.3585, 0.9389], ["N", 0.9814, 0.9877, 0.962], ["Al", 0.8299, 0.9554, 0.7028], ["O", 0.7936, 0.0671, 0.7668], ["N", 0.9776, 0.2699, 0.6556], ["B", 0.7567, 0.7415, 0.8528], ["N", 0.7156, 0.2873, 0.7874], ["N", 0.0559, 0.8063, 0.6686], ["N", 0.8402, 0.4712, 0.8278], ["O", 0.985, 0.5079, 0.6159], ["N", 0.4468, 0.9646, 0.6213], ["Al", 0.9769, 0.9621, 0.8961], ["N", 0.6057, 0.0125, 0.9219], ["N", 0.433, 0.26, 0.7614], ["N", 0.79, 0.1548, 0.9604], ["O", 0.6375, 0.5112, 0.826], ["Al", 0.677, 0.8947, 0.9207], ["N", 0.7107, 0.1203, 0.6462], ["O", 0.7807, 0.4241, 0.7361], ["N", 0.4895, 0.4469, 0.6176], ["O", 0.302, 0.1126, 0.9633], ["O", 0.1037, 0.621, 0.7388], ["B", 0.7149, 0.5157, 0.9603], ["N", 0.2207, 0.642, 0.9023], ["B", 0.0396, 0.2779, 0.629], ["O", 0.0188, 0.9802, 0.6191], ["O", 0.8893, 0.1396, 0.7135], ["N", 0.3511, 0.6382, 0.7035], ["Al", 0.686, 0.8789, 0.7501], ["B", 0.3991, 0.9448, 0.8559], ["N", 0.4791, 0.5721, 0.8021], ["Al", 0.1652, 0.0509, 0.8379], ["Al", 0.8443, 0.8157, 0.9494], ["Al", 0.6397, 0.373, 0.7634], ["Al", 0.9563, 0.4466, 0.7334], ["B", 0.7771, 0.5434, 0.6462], ["Al", 0.0097, 0.4613, 0.8389], ["Al", 0.1437, 0.4294, 0.7861], ["B", 0.0915, 0.6301, 0.8936], ["B", 0.7707, 0.376, 0.8078], ["N", 0.0572, 0.1353, 0.8387], ["N", 0.3655, 0.5451, 0.8613], ["Al", 0.0073, 0.836, 0.6339], ["B", 0.8988, 0.3155, 0.89], ["N", 0.536, 0.7092, 0.9126], ["N", 0.586, 0.5208, 0.9614], ["N", 0.8551, 0.9066, 0.7399], ["B", 0.6293, 0.6105, 0.7526], ["B", 0.5844, 0.3929, 0.8858], ["Al", 0.8305, 0.6371, 0.8959], ["B", 0.5906, 0.5445, 0.8006], ["N", 0.2242, 0.326, 0.8048], ["B", 0.6396, 0.7759, 0.665], ["N", 0.5104, 0.1261, 0.6644], ["B", 0.5394, 0.3517, 0.6256], ["B", 0.6286, 0.0627, 0.95], ["N", 0.3081, 0.6442, 0.6206], ["N", 0.0802, 0.6235, 0.8629], ["N", 0.7178, 0.3877, 0.9621], ["N", 0.3985, 0.8523, 0.7339], ["B", 0.9523, 0.6942, 0.684], ["Al", 0.33, 0.4932, 0.8255], ["Al", 0.155, 0.103, 0.9481], ["N", 0.4619, 0.2042, 0.6179], ["N", 0.3602, 0.9793, 0.9135], ["Al", 0.7693, 0.5434, 0.7114], ["O", 0.7241, 0.1961, 0.6937], ["O", 0.5507, 0.8409, 0.6668], ["N", 0.8666, 0.0261, 0.9106], ["Al", 0.288, 0.7905, 0.6326], ["N", 0.0764, 0.9183, 0.8679], ["N", 0.6258, 0.5238, 0.8965], ["O", 0.1229, 0.7927, 0.8173]]}, "structure_after_r2scan": {"lattice_angstrom": [[9.567, 5.524, 0.0], [-9.567, 5.524, 0.0], [0.0, 0.0, 48.363]], "sites_fractional": [["Ga", 0.0025, 0.4981, 0.578], ["Ga", 0.1636, 0.8278, 0.5785], ["Ga", 0.0067, 0.0008, 0.5817], ["Ga", 0.1755, 0.3427, 0.5806], ["Ga", 0.3331, 0.6643, 0.5814], ["Ga", 0.3493, 0.1729, 0.5825], ["Ga", 0.4992, 0.4985, 0.5793], ["Ga", 0.6685, 0.8396, 0.5799], ["Ga", 0.4911, 0.9923, 0.5814], ["Ga", 0.6624, 0.3271, 0.5761], ["Ga", 0.8324, 0.6639, 0.5823], ["Ga", 0.8423, 0.1642, 0.5789], ["N", 0.1681, 0.6638, 0.5652], ["N", 0.3307, 0.0003, 0.5671], ["N", 0.1774, 0.1728, 0.5694], ["N", 0.3386, 0.504, 0.566], ["N", 0.4969, 0.8321, 0.5665], ["N", 0.5033, 0.3364, 0.5646], ["N", 0.669, 0.6689, 0.5686], ["N", 0.8417, 0.0008, 0.5661], ["N", 0.6677, 0.1606, 0.5689], ["N", 0.83, 0.4964, 0.5669], ["N", 0.9963, 0.8289, 0.5666], ["N", 0.0026, 0.333, 0.5658], ["Ga", 0.1679, 0.6667, 0.5259], ["Ga", 0.3327, 0.0005, 0.5268], ["Ga", 0.1686, 0.1676, 0.528], ["Ga", 0.3337, 0.5011, 0.5263], ["Ga", 0.4986, 0.8325, 0.5268], ["Ga", 0.499, 0.3336, 0.5253], ["Ga", 0.6676, 0.6673, 0.5273], ["Ga", 0.835, 0.9996, 0.5264], ["Ga", 0.6666, 0.1644, 0.5266], ["Ga", 0.8334, 0.501, 0.5263], ["Ga", 0.9991, 0.8329, 0.5268], ["Ga", 0.001, 0.3337, 0.526], ["N", 0.0, 0.5, 0.5132], ["N", 0.1667, 0.8333, 0.5132], ["N", 0.0, 0.0, 0.5132], ["N", 0.1667, 0.3333, 0.5132], ["N", 0.3333, 0.6667, 0.5132], ["N", 0.3333, 0.1667, 0.5132], ["N", 0.5, 0.5, 0.5132], ["N", 0.6667, 0.8333, 0.5132], ["N", 0.5, 0.0, 0.5132], ["N", 0.6667, 0.3333, 0.5132], ["N", 0.8333, 0.6667, 0.5132], ["N", 0.8333, 0.1667, 0.5132], ["Ga", 0.0, 0.5, 0.4727], ["Ga", 0.1667, 0.8333, 0.4727], ["Ga", 0.0, 0.0, 0.4727], ["Ga", 0.1667, 0.3333, 0.4727], ["Ga", 0.3333, 0.6667, 0.4727], ["Ga", 0.3333, 0.1667, 0.4727], ["Ga", 0.5, 0.5, 0.4727], ["Ga", 0.6667, 0.8333, 0.4727], ["Ga", 0.5, 0.0, 0.4727], ["Ga", 0.6667, 0.3333, 0.4727], ["Ga", 0.8333, 0.6667, 0.4727], ["Ga", 0.8333, 0.1667, 0.4727], ["N", 0.1667, 0.6667, 0.4595], ["N", 0.3333, 1.0, 0.4595], ["N", 0.1667, 0.1667, 0.4595], ["N", 0.3333, 0.5, 0.4595], ["N", 0.5, 0.8333, 0.4595], ["N", 0.5, 0.3333, 0.4595], ["N", 0.6667, 0.6667, 0.4595], ["N", 0.8333, 1.0, 0.4595], ["N", 0.6667, 0.1667, 0.4595], ["N", 0.8333, 0.5, 0.4595], ["N", 0.0, 0.8333, 0.4595], ["N", 1.0, 0.3333, 0.4595], ["Ga", 0.1667, 0.6667, 0.419], ["Ga", 0.3333, 1.0, 0.419], ["Ga", 0.1667, 0.1667, 0.419], ["Ga", 0.3333, 0.5, 0.419], ["Ga", 0.5, 0.8333, 0.419], ["Ga", 0.5, 0.3333, 0.419], ["Ga", 0.6667, 0.6667, 0.419], ["Ga", 0.8333, 1.0, 0.419], ["Ga", 0.6667, 0.1667, 0.419], ["Ga", 0.8333, 0.5, 0.419], ["Ga", 0.0, 0.8333, 0.419], ["Ga", 1.0, 0.3333, 0.419], ["N", 0.0, 0.5, 0.4058], ["N", 0.1667, 0.8333, 0.4058], ["N", 0.0, 0.0, 0.4058], ["N", 0.1667, 0.3333, 0.4058], ["N", 0.3333, 0.6667, 0.4058], ["N", 0.3333, 0.1667, 0.4058], ["N", 0.5, 0.5, 0.4058], ["N", 0.6667, 0.8333, 0.4058], ["N", 0.5, 0.0, 0.4058], ["N", 0.6667, 0.3333, 0.4058], ["N", 0.8333, 0.6667, 0.4058], ["N", 0.8333, 0.1667, 0.4058], ["Ga", 0.0, 0.5, 0.3653], ["Ga", 0.1667, 0.8333, 0.3653], ["Ga", 0.0, 0.0, 0.3653], ["Ga", 0.1667, 0.3333, 0.3653], ["Ga", 0.3333, 0.6667, 0.3653], ["Ga", 0.3333, 0.1667, 0.3653], ["Ga", 0.5, 0.5, 0.3653], ["Ga", 0.6667, 0.8333, 0.3653], ["Ga", 0.5, 0.0, 0.3653], ["Ga", 0.6667, 0.3333, 0.3653], ["Ga", 0.8333, 0.6667, 0.3653], ["Ga", 0.8333, 0.1667, 0.3653], ["N", 0.1667, 0.6667, 0.3521], ["N", 0.3333, 1.0, 0.3521], ["N", 0.1667, 0.1667, 0.3521], ["N", 0.3333, 0.5, 0.3521], ["N", 0.5, 0.8333, 0.3521], ["N", 0.5, 0.3333, 0.3521], ["N", 0.6667, 0.6667, 0.3521], ["N", 0.8333, 1.0, 0.3521], ["N", 0.6667, 0.1667, 0.3521], ["N", 0.8333, 0.5, 0.3521], ["N", 0.0, 0.8333, 0.3521], ["N", 1.0, 0.3333, 0.3521], ["H", 0.3333, 1.0, 0.331], ["H", 0.1667, 0.1667, 0.331], ["H", 0.3333, 0.5, 0.331], ["H", 0.5, 0.8333, 0.331], ["H", 0.6667, 0.6667, 0.331], ["H", 0.6667, 0.1667, 0.331], ["H", 0.8333, 0.5, 0.331], ["H", 0.0, 0.8333, 0.331], ["H", 1.0, 0.3333, 0.331], ["Ga", 0.9968, 0.5017, 0.0029], ["Ga", 0.1639, 0.8327, 0.0013], ["Ga", 0.9933, 0.9992, 0.0009], ["Ga", 0.1608, 0.3273, 0.9981], ["Ga", 0.333, 0.6666, 0.9991], ["Ga", 0.3317, 0.1634, 0.0014], ["Ga", 0.5061, 0.5019, 0.9967], ["Ga", 0.6659, 0.8351, 0.9977], ["Ga", 0.5002, 0.0049, 0.0027], ["Ga", 0.664, 0.3336, 0.9988], ["Ga", 0.8345, 0.6682, 0.0019], ["Ga", 0.8201, 0.1642, 0.0002], ["N", 0.1674, 0.6677, 0.014], ["N", 0.3278, 0.9967, 0.0148], ["N", 0.1641, 0.1664, 0.0131], ["N", 0.3327, 0.4959, 0.0105], ["N", 0.4994, 0.8315, 0.0123], ["N", 0.4972, 0.3326, 0.0125], ["N", 0.6666, 0.6707, 0.0131], ["N", 0.827, 0.0009, 0.0135], ["N", 0.6649, 0.173, 0.0154], ["N", 0.8322, 0.5013, 0.015], ["N", 0.9999, 0.8357, 0.014], ["N", 0.9971, 0.331, 0.0122], ["Ga", 0.1674, 0.6674, 0.0541], ["Ga", 0.3325, 0.9996, 0.0545], ["Ga", 0.1664, 0.1669, 0.0536], ["Ga", 0.3339, 0.4989, 0.0523], ["Ga", 0.5006, 0.8325, 0.0532], ["Ga", 0.5005, 0.3339, 0.0531], ["Ga", 0.6662, 0.6676, 0.0533], ["Ga", 0.8316, 0.9996, 0.0536], ["Ga", 0.6672, 0.1686, 0.0546], ["Ga", 0.8326, 0.4998, 0.0545], ["Ga", 1.0, 0.8335, 0.0542], ["Ga", 0.9997, 0.3322, 0.0534], ["N", 0.0, 0.5, 0.0669], ["N", 0.1667, 0.8333, 0.0669], ["N", 0.0, 0.0, 0.0669], ["N", 0.1667, 0.3333, 0.0669], ["N", 0.3333, 0.6667, 0.0669], ["N", 0.3333, 0.1667, 0.0669], ["N", 0.5, 0.5, 0.0669], ["N", 0.6667, 0.8333, 0.0669], ["N", 0.5, 0.0, 0.0669], ["N", 0.6667, 0.3333, 0.0669], ["N", 0.8333, 0.6667, 0.0669], ["N", 0.8333, 0.1667, 0.0669], ["Ga", 0.0, 0.5, 0.1074], ["Ga", 0.1667, 0.8333, 0.1074], ["Ga", 0.0, 0.0, 0.1074], ["Ga", 0.1667, 0.3333, 0.1074], ["Ga", 0.3333, 0.6667, 0.1074], ["Ga", 0.3333, 0.1667, 0.1074], ["Ga", 0.5, 0.5, 0.1074], ["Ga", 0.6667, 0.8333, 0.1074], ["Ga", 0.5, 0.0, 0.1074], ["Ga", 0.6667, 0.3333, 0.1074], ["Ga", 0.8333, 0.6667, 0.1074], ["Ga", 0.8333, 0.1667, 0.1074], ["N", 0.1667, 0.6667, 0.1206], ["N", 0.3333, 1.0, 0.1206], ["N", 0.1667, 0.1667, 0.1206], ["N", 0.3333, 0.5, 0.1206], ["N", 0.5, 0.8333, 0.1206], ["N", 0.5, 0.3333, 0.1206], ["N", 0.6667, 0.6667, 0.1206], ["N", 0.8333, 1.0, 0.1206], ["N", 0.6667, 0.1667, 0.1206], ["N", 0.8333, 0.5, 0.1206], ["N", 0.0, 0.8333, 0.1206], ["N", 1.0, 0.3333, 0.1206], ["Ga", 0.1667, 0.6667, 0.1611], ["Ga", 0.3333, 1.0, 0.1611], ["Ga", 0.1667, 0.1667, 0.1611], ["Ga", 0.3333, 0.5, 0.1611], ["Ga", 0.5, 0.8333, 0.1611], ["Ga", 0.5, 0.3333, 0.1611], ["Ga", 0.6667, 0.6667, 0.1611], ["Ga", 0.8333, 1.0, 0.1611], ["Ga", 0.6667, 0.1667, 0.1611], ["Ga", 0.8333, 0.5, 0.1611], ["Ga", 0.0, 0.8333, 0.1611], ["Ga", 1.0, 0.3333, 0.1611], ["N", 0.0, 0.5, 0.1743], ["N", 0.1667, 0.8333, 0.1743], ["N", 0.0, 0.0, 0.1743], ["N", 0.1667, 0.3333, 0.1743], ["N", 0.3333, 0.6667, 0.1743], ["N", 0.3333, 0.1667, 0.1743], ["N", 0.5, 0.5, 0.1743], ["N", 0.6667, 0.8333, 0.1743], ["N", 0.5, 0.0, 0.1743], ["N", 0.6667, 0.3333, 0.1743], ["N", 0.8333, 0.6667, 0.1743], ["N", 0.8333, 0.1667, 0.1743], ["Ga", 0.0, 0.5, 0.2148], ["Ga", 0.1667, 0.8333, 0.2148], ["Ga", 0.0, 0.0, 0.2148], ["Ga", 0.1667, 0.3333, 0.2148], ["Ga", 0.3333, 0.6667, 0.2148], ["Ga", 0.3333, 0.1667, 0.2148], ["Ga", 0.5, 0.5, 0.2148], ["Ga", 0.6667, 0.8333, 0.2148], ["Ga", 0.5, 0.0, 0.2148], ["Ga", 0.6667, 0.3333, 0.2148], ["Ga", 0.8333, 0.6667, 0.2148], ["Ga", 0.8333, 0.1667, 0.2148], ["N", 0.1667, 0.6667, 0.228], ["N", 0.3333, 1.0, 0.228], ["N", 0.1667, 0.1667, 0.228], ["N", 0.3333, 0.5, 0.228], ["N", 0.5, 0.8333, 0.228], ["N", 0.5, 0.3333, 0.228], ["N", 0.6667, 0.6667, 0.228], ["N", 0.8333, 1.0, 0.228], ["N", 0.6667, 0.1667, 0.228], ["N", 0.8333, 0.5, 0.228], ["N", 0.0, 0.8333, 0.228], ["N", 1.0, 0.3333, 0.228], ["H", 0.3333, 1.0, 0.2491], ["H", 0.1667, 0.1667, 0.2491], ["H", 0.3333, 0.5, 0.2491], ["H", 0.5, 0.8333, 0.2491], ["H", 0.6667, 0.6667, 0.2491], ["H", 0.6667, 0.1667, 0.2491], ["H", 0.8333, 0.5, 0.2491], ["H", 0.0, 0.8333, 0.2491], ["H", 1.0, 0.3333, 0.2491], ["Al", 0.8373, 0.3493, 0.9488], ["Al", 0.2344, 0.0189, 0.8892], ["B", 0.2741, 0.593, 0.6832], ["B", 0.8593, 0.267, 0.7002], ["Al", 0.3352, 0.6406, 0.9215], ["N", 0.1836, 0.5165, 0.6629], ["N", 0.554, 0.2973, 0.8748], ["N", 0.1779, 0.5803, 0.8193], ["N", 0.2897, 0.6414, 0.96], ["Al", 0.0323, 0.7805, 0.8485], ["N", 0.028, 0.0337, 0.6977], ["O", 0.145, 0.0759, 0.9127], ["N", 0.8177, 0.5977, 0.6742], ["B", 0.0029, 0.645, 0.6195], ["Al", 0.5202, 0.559, 0.9278], ["N", 0.3434, 0.0725, 0.8551], ["N", 0.0907, 0.8743, 0.7526], ["N", 0.5213, 0.0429, 0.8727], ["Al", 0.5847, 0.9333, 0.8487], ["Al", 0.9414, 0.1287, 0.7447], ["N", 0.4479, 0.2391, 0.7066], ["O", 0.7626, 0.8662, 0.6728], ["Al", 0.8912, 0.1848, 0.8405], ["O", 0.6422, 0.6147, 0.7251], ["O", 0.8846, 0.3368, 0.9154], ["Al", 0.5977, 0.9568, 0.6358], ["O", 0.7235, 0.0623, 0.8322], ["B", 0.0442, 0.4124, 0.6743], ["N", 0.9689, 0.3098, 0.8103], ["Al", 0.468, 0.8575, 0.6993], ["N", 0.9272, 0.3357, 0.8634], ["B", 0.4884, 0.0193, 0.904], ["Al", 0.0042, 0.6774, 0.946], ["O", 0.6407, 0.944, 0.7127], ["B", 0.7594, 0.5725, 0.834], ["N", 0.9683, 0.6398, 0.9094], ["O", 0.3009, 0.8505, 0.6701], ["O", 0.6726, 0.8912, 0.6148], ["B", 0.4384, 0.6502, 0.7752], ["N", 0.2951, 0.6067, 0.7677], ["Al", 0.9838, 0.9088, 0.7284], ["B", 0.0538, 0.7563, 0.736], ["B", 0.2275, 0.5232, 0.6325], ["Al", 0.2604, 0.7713, 0.811], ["B", 0.4214, 0.2566, 0.732], ["N", 0.6613, 0.8096, 0.8577], ["B", 0.5226, 0.5577, 0.6375], ["N", 0.975, 0.4124, 0.6992], ["Al", 0.9137, 0.1188, 0.9443], ["O", 0.9125, 0.1857, 0.6164], ["N", 0.8281, 0.6969, 0.8535], ["B", 0.1524, 0.5722, 0.9583], ["N", 0.3347, 0.9083, 0.7841], ["B", 0.0822, 0.2693, 0.8159], ["B", 0.4741, 0.1108, 0.6338], ["Al", 0.84, 0.2603, 0.7814], ["N", 0.564, 0.6428, 0.6576], ["B", 0.3746, 0.9128, 0.7578], ["O", 0.8556, 0.8057, 0.9121], ["Al", 0.332, 0.9842, 0.9494], ["N", 0.8405, 0.6649, 0.9614], ["B", 0.8513, 0.1984, 0.6424], ["Al", 0.5203, 0.6486, 0.877], ["B", 0.209, 0.9002, 0.6735], ["O", 0.1088, 0.1984, 0.756], ["O", 0.6738, 0.4253, 0.6385], ["N", 0.0119, 0.5154, 0.9613], ["Al", 0.1806, 0.9334, 0.7852], ["O", 0.6938, 0.8492, 0.9579], ["N", 0.3278, 0.4609, 0.9236], ["B", 0.4861, 0.1591, 0.867], ["O", 0.2066, 0.0914, 0.8005], ["N", 0.648, 0.5721, 0.7744], ["O", 0.1608, 0.8297, 0.961], ["O", 0.9814, 0.399, 0.7607], ["B", 0.4125, 0.1511, 0.6839], ["Al", 0.2564, 0.6599, 0.8627], ["N", 0.1317, 0.7835, 0.6171], ["B", 0.146, 0.0559, 0.688], ["B", 0.6507, 0.1772, 0.6693], ["N", 0.5586, 0.7334, 0.7571], ["N", 0.3806, 0.8455, 0.8426], ["Al", 0.2816, 0.6888, 0.737], ["N", 0.8739, 0.6601, 0.6234], ["Al", 0.2525, 0.2462, 0.7775], ["N", 0.4996, 0.031, 0.9656], ["N", 0.1242, 0.2724, 0.9555], ["N", 0.2612, 0.0486, 0.6787], ["N", 0.1676, 0.3877, 0.6182], ["N", 0.9466, 0.7284, 0.7146], ["B", 0.2259, 0.3709, 0.9389], ["N", 0.976, 0.9967, 0.9617], ["Al", 0.821, 0.9821, 0.7006], ["O", 0.786, 0.1031, 0.764], ["N", 0.9785, 0.2946, 0.6557], ["B", 0.7498, 0.7667, 0.8529], ["N", 0.7062, 0.3184, 0.7861], ["N", 0.0623, 0.814, 0.6683], ["N", 0.8321, 0.5002, 0.8268], ["O", 0.9894, 0.5184, 0.6158], ["N", 0.4504, 0.9773, 0.6212], ["Al", 0.9707, 0.9785, 0.896], ["N", 0.6015, 0.0306, 0.9208], ["N", 0.4261, 0.2908, 0.7591], ["N", 0.7828, 0.162, 0.9606], ["O", 0.6307, 0.5428, 0.825], ["Al", 0.6689, 0.9083, 0.9199], ["N", 0.7114, 0.1359, 0.6472], ["O", 0.7733, 0.4558, 0.7351], ["N", 0.4907, 0.4569, 0.6178], ["O", 0.295, 0.1175, 0.9633], ["O", 0.0981, 0.6559, 0.7375], ["B", 0.705, 0.5198, 0.9594], ["N", 0.2097, 0.656, 0.9013], ["B", 0.0402, 0.2957, 0.6297], ["O", 0.0248, 0.9894, 0.6185], ["O", 0.8886, 0.1692, 0.7107], ["N", 0.3478, 0.6634, 0.7042], ["Al", 0.6767, 0.9136, 0.7473], ["B", 0.3933, 0.9683, 0.8551], ["N", 0.474, 0.6076, 0.8014], ["Al", 0.1552, 0.0792, 0.8365], ["Al", 0.8382, 0.8256, 0.9486], ["Al", 0.6313, 0.4051, 0.7621], ["Al", 0.9508, 0.4818, 0.7321], ["B", 0.7805, 0.5599, 0.6461], ["Al", 0.9994, 0.4871, 0.8378], ["Al", 0.1372, 0.4646, 0.7855], ["B", 0.0807, 0.6458, 0.8928], ["B", 0.7602, 0.4052, 0.8067], ["N", 0.0477, 0.163, 0.8363], ["N", 0.3565, 0.5671, 0.8603], ["Al", 0.0145, 0.847, 0.6341], ["B", 0.9022, 0.3322, 0.8897], ["N", 0.5259, 0.7232, 0.9124], ["N", 0.5747, 0.5222, 0.96], ["N", 0.8465, 0.9391, 0.7374], ["B", 0.6207, 0.644, 0.7516], ["B", 0.5781, 0.4138, 0.8848], ["Al", 0.8232, 0.653, 0.8947], ["B", 0.5841, 0.5776, 0.7997], ["N", 0.216, 0.3567, 0.8026], ["B", 0.6281, 0.7828, 0.6655], ["N", 0.5083, 0.1416, 0.6641], ["B", 0.5454, 0.3655, 0.6255], ["B", 0.6196, 0.0715, 0.9494], ["N", 0.3125, 0.6563, 0.6204], ["N", 0.073, 0.6505, 0.8622], ["N", 0.7113, 0.3933, 0.9614], ["N", 0.389, 0.8866, 0.7319], ["B", 0.9495, 0.7147, 0.684], ["Al", 0.3233, 0.5208, 0.8241], ["Al", 0.1503, 0.1126, 0.9481], ["N", 0.4728, 0.2187, 0.6166], ["N", 0.3546, 0.9987, 0.9122], ["Al", 0.7595, 0.5746, 0.7108], ["O", 0.7267, 0.2356, 0.6927], ["O", 0.5387, 0.8462, 0.6651], ["N", 0.8584, 0.0376, 0.9108], ["Al", 0.2953, 0.8031, 0.6338], ["N", 0.0705, 0.9459, 0.8667], ["N", 0.6187, 0.5448, 0.8952], ["O", 0.1166, 0.8201, 0.8159]]}, "definitions": "The barrier for holes is the channel's valence edge less the insulator's, and that for electrons is the insulator's conduction edge less the channel's. By our own rule, the glass's valence edge passes over one filled level for every 20 anions, which in oxides usually puts it 0.2 to 0.7 eV under the highest, and with nitrogen can put it further. Its conduction edge passes over up to as many empty levels that are spread over fewer than ten atoms.", "run_times": ["r²SCAN and HSE06 on the channel's crystal (4 atoms): 11 s on 16 vCPUs (Intel Xeon).", "melt, quench and vibrations of the glass with PET-MAD, 6 runs (139 atoms): 1,760 to 4,435 s each on 4 vCPUs (AMD EPYC, Intel Xeon).", "r²SCAN relaxation of the glass in the DFT code, 6 runs (139 atoms): 171 to 433 s each on 16 vCPUs (AMD EPYC, Intel Xeon).", "levels of the glass in the DFT code, once with HSE06 and twice with dielectric-dependent PBE0, 6 runs (139 atoms): 123 to 656 s each on 16 vCPUs (AMD EPYC, Intel Xeon).", "melt and quench of the insulator on the channel with PET-MAD, 10 runs (331 atoms): 2,403 to 5,247 s each on 16 vCPUs (AMD EPYC).", "r²SCAN relaxation of the stack in the DFT code, 10 runs (421 atoms): 452 to 1,083 s each on 16 vCPUs (AMD EPYC, Intel Xeon)."]}